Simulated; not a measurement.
{"formula": "LiBa2Fe2N3", "space_group": "C2/c", "property": "phonon spectrum", "method": {"name": "harmonic phonons by finite displacements in r²SCAN", "program": "The DFT code for the forces and phonopy 4.13 for the interpolation, with our own scripts for the force constants and sums", "known_error": "In our tests of r²SCAN on magnetic insulators, mostly with a U, the highest optical frequency at Γ, without any longitudinal shift, was typically 1% from the measured one and at worst 35% (17 crystals), and the entropy, which lacks the spins' part, up to 22% too low (4)."}, "notes": ["The force constants are from frozen waves at 6 distinct wavevectors, on a superlattice that is at least 13 Å across.", "The LO–TO splitting is from Born charges and ε∞ found by perturbation theory with PBEsol+U, on the crystal as relaxed in PBEsol+U, with a U of 3.5 eV on Fe, so the longitudinal modes and the highest frequency are less sure than the rest.", "The optical frequencies at Γ are without the shift of the longitudinal modes.", "The sums over the modes are given whether or not the crystal survives to each temperature, and leave out anharmonicity, thermal expansion and the spins' part.", "An instability between the calculated wavevectors could be missed, as could a weak one to a uniform strain.", "The Debye temperature is that of a Debye spectrum with the same mean frequency, and can lie far from the usual one, which rests on the sound waves.", "The dispersion's lines are in the reciprocal axes of the conventional cell, and run from Γ up to the wave that doubles the primitive cell. A point with * is interpolated, which is least sure for the lowest branches, and can make a real mode imaginary. At ζ = 0 the longitudinal modes have their shift for that direction.", "Wavevectors q are in the reciprocal axes of the conventional cell. After ≡ comes the shortest equivalent one.", "The remaining notes are on the crystal's structure and ground state.", "r²SCAN can choose the wrong magnetic order, or give one to a crystal that really has none."], "caution": "The crystal's structure or ground state is in some doubt; see the notes after the results.", "values": {"has_imaginary_modes": false, "highest_frequency_cm-1": 634, "optical_frequencies_at_gamma_cm-1": [76, 83, 85, 87, 94, 103, 104, 113, 113, 115, 116, 147, 157, 167, 169, 177, 179, 182, 194, 206, 228, 231, 276, 283, 285, 290, 298, 314, 318, 331, 364, 452, 458, 464, 471, 536, 553, 564, 569, 572, 589, 592, 597, 614, 616], "highest_longitudinal_frequency_at_gamma_cm-1": 634, "frequencies_at_zone_boundary_cm-1": {"q = (1, 0, 0) ≡ (0, 1, 0)": [47, 60, 64, 77, 79, 87, 87, 96, 101, 105, 108, 120, 124, 124, 145, 151, 162, 175, 181, 184, 192, 194, 207, 218, 237, 283, 283, 284, 289, 292, 313, 320, 330, 366, 456, 460, 464, 469, 534, 564, 566, 570, 587, 591, 600, 607, 615, 621], "q = (0, 0, 1/2)": [56, 56, 59, 59, 84, 84, 91, 91, 101, 101, 105, 105, 129, 129, 133, 133, 165, 165, 175, 175, 204, 204, 211, 211, 251, 251, 282, 282, 301, 301, 318, 318, 349, 349, 455, 455, 472, 472, 548, 548, 565, 565, 584, 584, 598, 598, 616, 616], "q = (1/2, 1/2, 0)": [59, 64, 66, 69, 81, 82, 89, 93, 102, 102, 110, 112, 121, 123, 130, 136, 165, 167, 169, 177, 208, 209, 224, 231, 236, 243, 283, 284, 293, 297, 320, 320, 349, 351, 455, 458, 467, 477, 541, 546, 575, 578, 582, 589, 599, 599, 603, 619], "q = (1/2, 1/2, 1/2)": [59, 69, 69, 73, 76, 81, 82, 88, 95, 101, 103, 113, 119, 120, 152, 155, 164, 173, 175, 180, 185, 198, 208, 219, 227, 280, 286, 287, 289, 303, 316, 324, 327, 366, 454, 460, 460, 473, 537, 562, 568, 575, 580, 592, 592, 602, 615, 618], "q = (1, 0, 1/2) ≡ (0, 1, 1/2)": [67, 67, 77, 77, 82, 82, 92, 92, 102, 102, 107, 107, 123, 123, 132, 132, 161, 161, 171, 171, 201, 201, 222, 222, 258, 258, 284, 284, 295, 295, 317, 317, 349, 349, 456, 456, 468, 468, 547, 547, 579, 579, 581, 581, 596, 596, 616, 616]}, "dispersion_cm-1": {"(ζ, 0, 0)": {"ζ = 0": [0, 0, 0, 76, 83, 86, 87, 94, 104, 108, 113, 113, 116, 139, 147, 157, 167, 169, 177, 179, 182, 194, 206, 228, 241, 276, 283, 285, 290, 298, 314, 323, 331, 364, 452, 458, 471, 491, 536, 558, 564, 569, 572, 592, 596, 607, 614, 616], "ζ = 1/2*": [51, 58, 69, 77, 82, 83, 91, 94, 96, 102, 103, 120, 122, 123, 130, 143, 162, 167, 170, 174, 206, 209, 225, 232, 235, 242, 282, 283, 293, 297, 320, 320, 349, 351, 455, 456, 472, 474, 539, 553, 571, 575, 581, 588, 599, 601, 603, 618], "ζ = 1": [47, 60, 64, 77, 79, 87, 87, 96, 101, 105, 108, 120, 124, 124, 145, 151, 162, 175, 181, 184, 192, 194, 207, 218, 237, 283, 283, 284, 289, 292, 313, 320, 330, 366, 456, 460, 464, 469, 534, 564, 566, 570, 587, 591, 600, 607, 615, 621]}, "(0, ζ, 0)": {"ζ = 0": [0, 0, 0, 76, 83, 85, 87, 94, 103, 104, 113, 113, 115, 117, 147, 165, 169, 177, 179, 179, 194, 206, 207, 228, 231, 276, 283, 285, 290, 299, 314, 319, 331, 368, 452, 458, 464, 471, 537, 553, 564, 569, 589, 592, 597, 614, 616, 634], "ζ = 1/2*": [27, 40, 72, 74, 77, 84, 87, 93, 97, 103, 106, 116, 118, 118, 150, 158, 174, 174, 179, 189, 192, 194, 206, 222, 235, 280, 281, 286, 288, 296, 313, 319, 331, 367, 454, 461, 462, 470, 535, 557, 567, 569, 588, 591, 598, 611, 615, 628], "ζ = 1": [47, 60, 64, 77, 79, 87, 87, 96, 101, 105, 108, 120, 124, 124, 145, 151, 162, 175, 181, 184, 192, 194, 207, 218, 237, 283, 283, 284, 289, 292, 313, 320, 330, 366, 456, 460, 464, 469, 534, 564, 566, 570, 587, 591, 600, 607, 615, 621]}, "(0, 0, ζ)": {"ζ = 0": [0, 0, 0, 76, 83, 87, 87, 94, 104, 107, 113, 113, 116, 141, 147, 157, 167, 169, 177, 179, 182, 194, 206, 228, 238, 276, 283, 285, 291, 298, 314, 320, 331, 364, 452, 458, 471, 477, 536, 556, 564, 569, 572, 590, 592, 614, 616, 619], "ζ = 1/4*": [30, 33, 48, 74, 76, 85, 88, 97, 102, 107, 109, 111, 115, 138, 142, 149, 161, 170, 170, 182, 198, 199, 210, 223, 231, 265, 282, 283, 300, 300, 315, 320, 338, 359, 453, 457, 471, 475, 540, 554, 564, 568, 575, 589, 594, 607, 614, 620], "ζ = 1/2": [56, 56, 59, 59, 84, 84, 91, 91, 101, 101, 105, 105, 129, 129, 133, 133, 165, 165, 175, 175, 204, 204, 211, 211, 251, 251, 282, 282, 301, 301, 318, 318, 349, 349, 455, 455, 472, 472, 548, 548, 565, 565, 584, 584, 598, 598, 616, 616]}}, "density_of_states": {"bin_width_cm-1": 40, "percent_of_modes": [1, 9, 17, 7, 10, 8, 2, 11, 4, 1, 0, 8, 0, 4, 11, 6]}, "mean_frequency_cm-1": 286, "mean_frequency_by_element_cm-1": {"Li": 383, "Ba": 96, "Fe": 233, "N": 416}, "debye_temperature_of_the_mean_frequency_K": 549, "widest_gap_cm-1": 84, "branch_groups": [{"branches": 30, "range_cm-1": [0, 303], "kinetic_energy_percent": {"Ba": 40, "Fe": 34, "N": 20}}, {"branches": 4, "range_cm-1": [313, 368], "kinetic_energy_percent": {"Li": 58, "N": 38}}, {"branches": 4, "range_cm-1": [452, 499], "kinetic_energy_percent": {"N": 87, "Fe": 12}}, {"branches": 10, "range_cm-1": [533, 634], "kinetic_energy_percent": {"N": 71, "Li": 17, "Fe": 12}}], "zero_point_energy_meV_per_atom": 53.2, "vibrational_free_energy_meV_per_atom": {"50 K": 53, "100 K": 50, "200 K": 36, "298 K": 14, "600 K": -93, "1000 K": -292}, "vibrational_entropy_J_per_K_mol_atoms": {"50 K": 2.7, "100 K": 8.2, "200 K": 18.1, "298 K": 25.7, "600 K": 41.3, "1000 K": 53.6}, "isochoric_heat_capacity_J_per_K_mol_atoms": {"50 K": 5.3, "100 K": 10.9, "200 K": 17.4, "298 K": 20.6, "600 K": 23.6, "1000 K": 24.5}, "isochoric_specific_heat_at_298_K_J_per_g_K": 0.378, "mean_on_site_force_constant_N_per_m": {"Li": 68, "Ba": 86, "Fe": 245, "N": 166}, "rms_displacement_along_one_axis_at_298_K_Å": {"Li": 0.125, "Ba": 0.095, "Fe": 0.086, "N": 0.102}, "rms_displacement_along_one_axis_at_0_K_Å": {"Li": 0.086, "Ba": 0.038, "Fe": 0.042, "N": 0.062}, "rms_displacement_by_axis_at_298_K_Å": {"Li": {"a": 0.126, "b": 0.131, "c": 0.118}, "Ba": {"a": 0.096, "b": 0.09, "c": 0.098}, "Fe": {"a": 0.086, "b": 0.081, "c": 0.091}, "N": {"a": 0.105, "b": 0.09, "c": 0.109}}}, "structure": {"cell": {"a": 6.877, "b": 11.785, "c": 6.779, "beta": 92.52}, "sites": [["Li", "4e", 0, 0.187, 0.25], ["Ba", "8f", 0.2461, 0.0689, 0.9018], ["Fe", "8f", 0.1347, 0.294, 0.6069], ["N", "4e", 0, 0.5991, 0.25], ["N", "8f", 0.1368, 0.1449, 0.5017]], "relaxed_in": "r²SCAN", "starting_structure": "a calculated one from the Materials Project"}, "ground_state": {"method": "r²SCAN", "program": "dft", "energy_above_hull_meV_per_atom": 0, "magnetic_order": "antiferromagnetic"}, "notes_on_the_results": {"notes": ["The zone's boundary is listed only where a wave doubles the cell. The softest mode there has 85% of its kinetic energy on Ba.", "The forces are those of its calculated antiferromagnetic order at 0 K.", "The remaining notes are on the crystal's structure and ground state.", "Without a U, the gap in r²SCAN of a compound with moments on an open d shell can be several times too narrow."]}, "run_times": {"this_property": ["r²SCAN single point, 112 runs (spin-polarised): from 40 s (16 atoms, 6×6×6 k-mesh) to 2.6 min (32 atoms, 108 k-points) on 16 vCPUs (AMD EPYC), summing to 3.2 h.", "PBEsol+U single point, 4 runs (16 atoms, spin-polarised): from 15 s (3×3×3 k-mesh, light settings) to 19 s (32 k-points) on 4 vCPUs (AMD EPYC), summing to 69 s.", "PBEsol+U single point, 2 runs (16 atoms, spin-polarised): 23 s (192 k-points) and 27 s (144 k-points) on 16 vCPUs (AMD EPYC).", "PBEsol+U search for the lowest filling of the orbitals, 2 runs (16 atoms, 12 k-points, spin-polarised, light settings): 13 to 14 s each on 4 vCPUs (AMD EPYC).", "PBEsol+U relaxation (16 atoms, 72 k-points, spin-polarised, 6 steps): 24 s on 16 vCPUs (AMD EPYC).", "PBEsol+U single point with band energies, 3 runs (16 atoms, 144 k-points, spin-polarised): from 23 s (bands at 17 k-points) to 51 s (bands at 151 k-points) on 16 vCPUs (AMD EPYC), summing to 1.7 min.", "PBEsol+U DFPT permittivity and Born charges with their ground state (16 atoms, 96 k-points, further k-points of its own for the field's response, spin-polarised): 1.7 min on 16 vCPUs (AMD EPYC).", "phonopy, phonon spectrum and thermal properties from given force constants (16 atoms): 4 s on 4 vCPUs (AMD EPYC).", "phonopy, phonon density of states from given force constants (16 atoms): 2 s on 4 vCPUs (AMD EPYC).", "phonopy, phonon dispersion from given force constants (16 atoms): 1 s on 4 vCPUs (AMD EPYC).", "Together these used 53 vCPU-hours."]}}